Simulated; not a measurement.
{"formula": "LiNbO3", "space_group": "R3c", "property": "point defect", "of": {"defect": "interstitial Ti"}, "method": {"name": "DD-RSH-CAM supercell at one k-point, with the atoms relaxed from where r²SCAN left them after a search in PBEsol, and corrected for its size, with r²SCAN's changes of energy in a larger supercell of 190 atoms", "program": "VASP 6.6.1, with our DFT code for the band gap and the permittivities, and pydefect 0.10.1 for the correction", "known_error": "Only four levels of V to Ni in semiconductors were checked, which were 0.5 eV from measured ones on average and up to 1.2; those tests had no larger supercell and no relaxation in the hybrid. This method failed a later check on impurities of many sorts, though it would have passed without the cases in Ge. It missed 6 of 24 measured levels, and we allowed at most a fifth. With each missed one put at a band edge, it was off by 19% of the gap on average, and a guess of mid-gap by 28%. That leaves out 82 more, which it hadn't settled or hadn't been run for. Of the 17 in hosts other than Ge it missed 3, and was off by 14%, against that guess's 25%."}, "notes": ["Charges from +4 to +2 were calculated, in a supercell of 80 atoms whose images lie 10.3 Å apart. There, at one mean-value k-point, away from Γ, VASP relaxed twelve defect structures with PBEsol, and then, with r²SCAN, the best at each charge that the defect held. A relaxation stops, often at its first step in the second functional, once it is predicted to gain under 4 meV more in the first or 8 meV in the second, and that gain is counted. One that runs out of steps may have up to 50 meV left. The size correction (after Kumagai and Oba) uses a static permittivity of 24 to 39 by axis.", "VASP then relaxed the perfect cell and four of the defect's structures in DD-RSH-CAM, on the same lattice. The perfect cell's atoms moved by up to 0.04 Å, which gained 0.47 eV, and the defect's structures were given the same moves beforehand. The valence-band top is the perfect cell's highest level, moved by r²SCAN's step from its k-point to the true top. The gap of 6.21 eV is DD-RSH-CAM's by our DFT code on r²SCAN's structure, plus the 0.15 eV by which relaxing widened it at the cell's k-point. DD-RSH-CAM's share of exact exchange falls from 100% at short range to 20% at long range, which is the inverse of the crystal's electronic permittivity, and is half way between at 0.3 Å. Where a band edge is made of d levels whose shell isn't full, DD-RSH-CAM's gap can be far too wide: by 1 to 3 eV in the monoxides from MnO to NiO (Liu et al., 2020, J. Phys.: Condens. Matter 32, 015502). In our tests it is 0.7 eV too wide in TiO₂, whose shell is empty, and in LiCoO₂, whose cobalt has no moment, it is 6.5 eV where HSE06 gives 4.2.", "Where Ti has a partly filled d or f shell, its levels are less sure, since its starting structures and spins come from semilocal functionals, and a hybrid too can misplace such a shell.", "The remaining notes are on the crystal's structure and ground state.", "In a wide-gap oxide of Ti, V, Nb, Ta, Mo or W, the gap in r²SCAN is typically 0 to 15% below the measured edge of absorption, by our tests."], "caution": "Some of these results are doubtful; see the notes after them.", "values": {"host_band_gap_eV": 6.21, "stable_charges": null, "transition_levels": [{"charges": "+4/+3", "above_valence_band_eV": 3.93, "below_conduction_band_eV": 2.28}, {"charges": "+3/+2", "above_valence_band_eV": 5.36, "below_conduction_band_eV": 0.84}, {"charges": "+2/+1", "above_valence_band_eV": null, "below_conduction_band_eV": null}, {"charges": "+1/0", "above_valence_band_eV": null, "below_conduction_band_eV": null}], "capture_of_a_carrier": {"charge_before": 3, "captures": "hole", "zero_phonon_line_eV": 3.93, "relaxation_energy_eV": 1.31, "mean_phonon_energy_meV": 78, "huang_rhys_factor": 16.8, "classical_barrier_to_nonradiative_capture_eV": 1.31, "emission_peak_if_radiative_eV": 2.62, "emission_width_at_300_K_eV": 0.79}}, "structure": {"cell": {"a": 5.137, "c": 13.885}, "sites": [["Li", "6a", 0, 0, 0], ["Nb", "6a", 0, 0, 0.2178], ["O", "18b", 0.0448, 0.3436, 0.2808]], "relaxed_in": "r²SCAN", "starting_structure": "a measured one from the Crystallography Open Database"}, "ground_state": {"method": "r²SCAN", "program": "our DFT code", "energy_above_hull_meV_per_atom": 0, "magnetic_order": "none"}, "notes_on_the_results": {"notes": ["With r²SCAN, VASP also relaxed the states that are stable or nearly so in a larger supercell, of 190 atoms whose images lie 13.7 Å apart, and corrected them likewise. That changed their energies by +0.14 eV at +4, +0.05 eV at +3 and +0.08 eV at +2. DD-RSH-CAM wasn't run in that cell, and its energies at those charges are given the same changes.", "As the Fermi level rises through the gap, the defect's charge seems to go from +4 to +3, then +2, then +1, then 0. (+4/+3) lies 3.93 eV above the valence-band top and 2.28 eV below the conduction-band bottom. (+3/+2) lies 5.36 eV above the valence-band top and 0.84 eV below the conduction-band bottom. (+2/+1) isn't settled: at a charge of +1, its electron might trap itself in so polar a crystal, and no distortion that would trap it was calculated. (+1/0) isn't settled: at a charge of +1, its electron might trap itself in so polar a crystal, and no distortion that would trap it was calculated. It isn't known whether the defect can turn negative.", "Counting from the valence-band top, the study from r²SCAN's energies, in HSE06's gap of 5.0 eV, has (+4/+3) at 3.74 eV; (+3/+2) unsettled at 4.21 eV; (+2/+1) not settled; (+1/0) not settled. That puts (+4/+3) 1.29 eV below HSE06's conduction-band bottom. That study's energy at a charge of +3 isn't plain r²SCAN's, whose self-interaction tends to spread a carrier. The trapped electron's energy is taken from its orbital, as calculated in the same structure without that carrier. Not all of that study's levels are settled.", "At a charge of +4, it has 6 O at 1.88 to 2.07 Å, and one Li atom has moved 3.0 Å away from it. At a charge of +3, with one unpaired electron and 95% of the atoms' spin on one Ti, it has 6 O at 2.00 to 2.10 Å, and one Li atom has moved 3.1 Å away from it. At a charge of +2, it has 6 O at 1.97 to 2.07 Å, 1 Li at 2.38 Å and 1 Nb at 2.39 Å.", "The defect's own relaxation in DD-RSH-CAM gained 0.12 eV at +4, 0.07 eV at +3 and 0.05 eV at +2. With self-interaction taken out, the study in r²SCAN traps an electron 1.29 eV from the conduction-band bottom, at a charge of +3. Methods can differ by half an eV or more on such a carrier, even on one structure.", "At a charge of +3 the defect can capture a hole from the valence-band top, which frees 3.93 eV. The atoms then move, by 1.5 amu^½ Å in mass-weighted distance, and give 1.31 eV to phonons, so the emission peaks at 2.62 eV. Of that relaxation, 0.45 eV is the correction for the cell's size, mostly for the ions' polarisation beyond it. The motion and its forces are only those within the cell. By the forces that set off that motion, the phonons' mean energy is 78 meV, and so the Huang–Rhys factor is 17. That makes the band 0.75 eV wide at half its height in the cold, and 0.79 eV at 300 K. The two states' parabolas cross 1.3 eV up, which is the classical barrier to capture without light. Any error in DD-RSH-CAM's gap passes into these energies. Stiff modes rule the phonons' mean energy, so the Huang–Rhys factor is a lower bound. This isn't the light of a transition within Ti's own d or f shells, which wasn't calculated. This hybrid's light wasn't checked against measurement.", "Each charge's spin was chosen at a k-point that splits degenerate levels, and in PBEsol unless another came close there, so a higher one may be the true one. Only its likeliest places were calculated, so a lower one may have been missed. At a charge of +4 and +3 it has pushed one Li so far that it may have taken that atom's site, and left that atom as the interstitial. The two may then cost less apart. Only the nearest neighbours are listed, so longer bonds may be left out.", "This defect has no settled list of stable charges in r²SCAN, HSE06 or DD-RSH-CAM, so the functionals aren't compared on those, or on whether it has donor or acceptor levels. Of the levels that can be compared, (+4/+3) differs most: HSE06 and DD-RSH-CAM put it 73% and 63% of the way up their gaps, and differ by 10% of the gap. Levels that aren't settled in r²SCAN, HSE06 or DD-RSH-CAM are left out of this comparison, and the functionals may differ more on those. These results aren't independent: each hybrid starts from r²SCAN's structures and spins and tries no other charge, and r²SCAN takes HSE06's band edges."]}, "run_times": {"this_property": ["Our DFT code, r²SCAN DFPT permittivity and Born charges with their ground state (10 atoms, 108 k-points, further k-points of its own for the field's response): 11 s on 4 vCPUs (Intel Xeon).", "Our DFT code, RPA@r²SCAN dielectric matrix at one q-point with its ground state (10 atoms, 4 k-points, 950 empty bands, 150 eV screening cutoff): 3 s on 16 vCPUs (AMD EPYC).", "Our DFT code, DD-RSH-CAM single point (10 atoms, 4×4×4 k-mesh): 25 s on 16 vCPUs (AMD EPYC).", "Our DFT code, DD-RSH-CAM's screened stand-in single point with band energies (10 atoms, 4×4×4 k-mesh, bands at 5 k-points): 25 s on 16 vCPUs (AMD EPYC).", "Our DFT code, r²SCAN single point (10 atoms, 108 k-points): 6 s on 4 vCPUs (AMD EPYC).", "Our DFT code, HSE06 single point with band energies (10 atoms, 4×4×4 k-mesh, bands at 5 k-points): 23 s on 16 vCPUs (AMD EPYC).", "Our DFT code, r²SCAN single point with band energies (10 atoms, 6×6×6 k-mesh, bands at 4 k-points): 8 s on 4 vCPUs (AMD EPYC).", "Our DFT code, r²SCAN DFPT Γ-point phonons, permittivity and Born charges with their ground state (10 atoms, 108 k-points, further k-points of its own for the field's response): 26 s on 4 vCPUs (AMD EPYC 9R45).", "pydefect, finite-size charge corrections, 32 runs: 2 to 4 s each on 4 vCPUs, summing to 73 s.", "Its runs, timed or not, include those on the perfect crystal, and the semilocal search for the defect's structures."]}}